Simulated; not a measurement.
{"material": "amorphous SiO₂/largely crystalline HfO₂ with an oxide layer of 75% Th and 25% Mo", "family": "dipole layers between amorphous silica and largely crystalline hafnia", "design": {"dopant": "Mo", "codopant": "Th", "share": 75}, "added_cations_1e14_per_cm2": {"Mo": 1.81, "Th": 5.44}, "method": "Learned potentials made this structure. NEP89 quenched the two films, and PET-MAD relaxed them, and then, with every mass set to 25 u, melted the middle of the stack at 5000 K, held it at 3200 K for 4.5 ps, cooled it to 1400 K in 9 ps and then to 100 K, and relaxed it. r²SCAN at 500 eV (PAW, Γ point, dipole correction) then relaxed it for up to 12 steps, towards 0.12 eV/Å. Atoms tagged 0 stayed where the potentials put them, and those tagged 2 moved as one body. The undoped stacks' and crystalline oxides' values were calculated beforehand in the DFT code, with the same PAW files. A threshold shift is the vacuum step of a blank, which is the same stack with a layer of HfO₂, less this stack's.", "check_against_measurements": "This method missed its check: for six elements, differences between mean shifts were 0.32 V off, where 0.25 was allowed and predicting no change gives 0.44. That supports a large change's direction, and not its size. The other quantities are unchecked. No measured shift was compared for Mo. No measured shift was compared for Th.", "limits": "There is no silicon channel, gate metal or fixed charge, and the layer was put at the interface by hand. The potentials have no explicit long-range electrostatics. PET-MAD's energies favour large dipoles more than r²SCAN's do, so it probably exaggerates differences between layers. The slab's free faces can set its gap. The melt's height is fixed by an assumed volume for each oxide, which the added thickness mostly repeats.", "note": "This is one small glass. Its step scatters from glass to glass by 0.6 to 1.2 V, depending on the layer, so only the mean of many is a prediction. A state's shares are as the DFT code divides it among the atoms, and another division would give other shares.", "zero_of_the_shifts": "The blank only adds HfO₂ to HfO₂, which should shift nothing, yet its vacuum step lies 0.26 ± 0.05 V from that of the stack with no layer, for an unknown cause. So the zero of these shifts is unsure by about that much, and those from the blank were mostly more negative than the measured ones.", "threshold_shift_of_all_cells_V": {"mean": -0.302, "standard_error": 0.068, "cells": 125, "mean_from_the_stack_with_no_layer": -0.033}, "r2SCAN": {"vacuum_step_hafnia_less_silica_eV": -0.455, "slab_gap_eV": 2.692, "highest_filled_state_shares": {"O": 0.91, "Si": 0.0, "Hf": 0.04, "Mo": 0.0, "Th": 0.05}, "lowest_empty_state_shares": {"O": 0.38, "Si": 0.0, "Hf": 0.05, "Mo": 0.56, "Th": 0.0}, "threshold_shift_V": -1.138, "largest_force_left_eV_per_angstrom": 0.098, "dopants": {"Mo": {"effective_coordination_number": 3.89, "oxygen_bond_angstrom": 1.769, "share_of_its_oxygens_on_Si": 0.0, "share_of_its_oxygens_on_Hf": 0.62}, "Th": {"effective_coordination_number": 5.23, "oxygen_bond_angstrom": 2.306, "share_of_its_oxygens_on_Si": 0.38, "share_of_its_oxygens_on_Hf": 0.54}}, "Si_O_Si_bridges": 41, "oxygens_on_one_Si": 14, "O_O_bonds": 0}, "structure_from_the_learned_potentials": {"cell_angstrom": [10.5, 10.5, 30.0], "elements": "O O O Si O O Si O O Si Si Si O O Si Si O Si O Si O Si Si Si O O Si O Si O O O Si Si O O Si O O Si O O Si O O O O O O O O O O Si O Si Si O O Si O O O O O O O O Si O O O O O O O Hf Hf Hf Hf Hf Hf O Hf O Hf O O O O Hf O Hf O O O Hf O O Hf O O O O O O Hf Hf O O O O Hf Hf O O O O O O O O O O Hf O O O O O Hf Hf Hf Hf O Hf O Hf O O O O O Hf O O O O Mo O Th Mo Th O O O O Th O Th Th O O O O O O O O Th", "tags": "10010000100000111011110111110010001010000100001011110011000110000111010121122221211111121222112222112211111121212121211121222121221122221212122111111111111111111111111111", "positions_angstrom": [[9.542, 0.097, 10.93], [1.394, 6.51, 7.432], [8.62, 4.161, 5.175], [10.025, 7.395, 10.978], [8.257, 10.079, 8.715], [5.277, 7.773, 5.647], [3.845, 8.242, 6.215], [9.301, 0.424, 6.613], [5.181, 8.512, 10.01], [4.896, 7.31, 8.925], [1.675, 0.043, 8.801], [8.517, 4.153, 8.303], [9.757, 8.275, 7.346], [2.667, 0.768, 7.764], [8.367, 9.733, 10.293], [5.141, 1.778, 10.999], [0.047, 4.627, 13.868], [6.628, 7.547, 6.501], [4.369, 6.034, 9.768], [0.472, 0.713, 11.276], [3.987, 2.299, 9.952], [4.6, 3.722, 13.173], [4.367, 3.67, 6.218], [5.56, 9.379, 11.318], [3.694, 3.745, 16.361], [0.364, 8.151, 12.122], [8.28, 5.006, 11.418], [0.894, 0.422, 12.803], [2.022, 5.938, 6.05], [6.277, 7.185, 8.068], [4.284, 5.162, 12.403], [3.202, 4.806, 6.083], [3.911, 0.792, 6.753], [8.727, 9.536, 7.264], [6.328, 2.069, 9.854], [3.847, 7.892, 7.819], [4.991, 4.666, 15.993], [3.892, 2.138, 5.795], [4.679, 3.568, 7.807], [0.535, 7.675, 8.153], [0.061, 2.708, 6.344], [8.654, 3.714, 12.36], [7.195, 4.681, 5.845], [7.486, 8.92, 6.433], [1.434, 8.998, 8.397], [0.747, 5.16, 5.333], [5.481, 4.108, 14.458], [3.81, 9.864, 5.972], [8.669, 8.164, 10.541], [7.034, 10.01, 11.138], [5.262, 8.631, 12.716], [9.782, 2.198, 14.195], [7.202, 4.192, 7.383], [10.064, 4.243, 5.994], [10.081, 9.173, 15.009], [3.452, 5.945, 11.14], [5.148, 2.332, 8.736], [7.341, 6.294, 5.784], [0.371, 0.977, 8.599], [9.176, 3.66, 13.932], [1.768, 0.024, 10.44], [2.702, 7.331, 5.46], [9.688, 4.899, 7.446], [8.979, 2.593, 8.42], [5.714, 4.137, 5.367], [0.246, 7.04, 9.595], [2.178, 4.98, 10.966], [8.274, 4.708, 9.81], [9.943, 1.676, 7.468], [3.071, 7.414, 11.616], [5.21, 1.019, 7.749], [9.595, 5.992, 11.7], [9.997, 0.941, 24.825], [7.987, 9.712, 18.933], [9.617, 6.527, 16.398], [1.248, 3.334, 22.809], [3.0, 4.752, 23.29], [1.248, 2.089, 24.397], [8.253, 7.334, 24.4], [0.106, 0.594, 15.208], [6.5, 4.753, 23.29], [8.185, 3.33, 20.618], [6.276, 9.208, 16.347], [8.296, 5.044, 16.906], [9.774, 6.986, 21.061], [1.406, 3.31, 20.633], [6.24, 2.271, 20.499], [8.259, 8.583, 22.818], [7.393, 6.739, 17.688], [1.249, 5.862, 23.01], [10.0, 9.998, 23.303], [1.251, 8.584, 22.817], [10.07, 0.128, 19.156], [7.944, 0.558, 15.269], [10.004, 8.63, 24.779], [2.999, 8.632, 24.773], [8.249, 2.087, 24.395], [2.997, 3.384, 24.765], [2.905, 4.581, 21.24], [6.402, 5.702, 19.182], [9.998, 3.383, 24.77], [4.748, 0.614, 23.006], [0.943, 1.572, 19.693], [2.102, 0.24, 15.006], [6.548, 4.692, 21.121], [0.49, 2.288, 10.987], [4.744, 8.584, 20.712], [2.882, 0.482, 19.404], [4.751, 5.866, 23.002], [10.051, 4.033, 21.046], [6.497, 3.383, 24.761], [10.008, 0.282, 17.122], [2.997, 10.0, 23.299], [8.419, 8.337, 20.637], [3.004, 6.189, 24.818], [8.611, 1.568, 19.786], [8.251, 0.61, 23.011], [6.619, 9.82, 21.207], [1.451, 9.652, 19.033], [9.914, 9.759, 21.096], [2.999, 0.944, 24.821], [6.486, 7.403, 20.275], [1.247, 0.612, 23.012], [4.746, 3.34, 22.807], [6.498, 10.001, 23.298], [3.381, 7.34, 20.131], [6.501, 6.19, 24.817], [3.273, 2.16, 20.463], [8.255, 3.334, 22.809], [8.252, 5.863, 23.006], [6.634, 0.562, 19.578], [4.656, 3.59, 20.699], [4.747, 2.09, 24.391], [4.752, 7.336, 24.396], [10.0, 6.188, 24.822], [10.0, 4.749, 23.295], [4.817, 10.088, 19.317], [1.251, 7.335, 24.401], [3.039, 9.779, 21.192], [6.502, 8.632, 24.77], [9.859, 8.307, 18.889], [4.75, 8.588, 22.814], [6.496, 0.943, 24.819], [3.237, 1.736, 15.779], [4.684, 0.275, 11.436], [1.539, 5.522, 16.179], [1.34, 2.517, 16.004], [7.978, 7.45, 14.519], [6.401, 0.424, 16.02], [8.024, 4.474, 18.952], [1.224, 7.873, 20.48], [1.291, 4.076, 17.036], [6.114, 6.769, 13.813], [5.037, 1.041, 15.003], [1.737, 4.225, 18.773], [8.204, 4.387, 14.973], [6.997, 5.747, 11.998], [10.357, 7.004, 14.283], [6.28, 4.489, 16.96], [8.668, 8.526, 16.918], [1.366, 3.589, 12.385], [1.93, 7.718, 14.31], [4.855, 6.23, 15.596], [4.727, 4.76, 19.144], [6.458, 1.269, 17.581], [10.03, 3.966, 17.216], [5.452, 2.718, 12.248], [3.217, 2.966, 13.575], [3.34, 1.091, 17.566], [2.462, 9.131, 12.909]]}, "structure_after_r2SCAN": {"cell_angstrom": [10.5, 10.5, 30.0], "elements": "O O O Si O O Si O O Si Si Si O O Si Si O Si O Si O Si Si Si O O Si O Si O O O Si Si O O Si O O Si O O Si O O O O O O O O O O Si O Si Si O O Si O O O O O O O O Si O O O O O O O Hf Hf Hf Hf Hf Hf O Hf O Hf O O O O Hf O Hf O O O Hf O O Hf O O O O O O Hf Hf O O O O Hf Hf O O O O O O O O O O Hf O O O O O Hf Hf Hf Hf O Hf O Hf O O O O O Hf O O O O Mo O Th Mo Th O O O O Th O Th Th O O O O O O O O Th", "tags": "10010000100000111011110111110010001010000100001011110011000110000111010121122221211111121222112222112211111121212121211121222121221122221212122111111111111111111111111111", "positions_angstrom": [[9.57, 0.167, 10.936], [1.394, 6.51, 7.432], [8.62, 4.161, 5.175], [10.1, 7.458, 10.967], [8.257, 10.079, 8.715], [5.277, 7.773, 5.647], [3.845, 8.242, 6.215], [9.301, 0.424, 6.613], [5.198, 8.558, 9.976], [4.896, 7.31, 8.925], [1.675, 0.043, 8.801], [8.517, 4.153, 8.303], [9.757, 8.275, 7.346], [2.667, 0.768, 7.764], [8.412, 9.778, 10.292], [5.227, 1.856, 11.001], [0.178, 4.767, 13.758], [6.628, 7.547, 6.501], [4.372, 6.039, 9.765], [0.492, 0.834, 11.188], [4.027, 2.335, 9.979], [4.785, 3.875, 13.142], [4.367, 3.67, 6.218], [5.595, 9.427, 11.28], [3.895, 3.895, 16.304], [0.446, 8.261, 12.071], [8.333, 5.098, 11.387], [1.013, 0.689, 12.716], [2.022, 5.938, 6.05], [6.277, 7.185, 8.068], [4.452, 5.308, 12.399], [3.202, 4.806, 6.083], [3.911, 0.792, 6.753], [8.727, 9.536, 7.264], [6.37, 2.091, 9.808], [3.847, 7.892, 7.819], [5.189, 4.823, 15.966], [3.892, 2.138, 5.795], [4.679, 3.568, 7.807], [0.535, 7.675, 8.153], [0.061, 2.708, 6.344], [8.689, 3.813, 12.337], [7.195, 4.681, 5.845], [7.486, 8.92, 6.433], [1.434, 8.998, 8.397], [0.747, 5.16, 5.333], [5.683, 4.275, 14.411], [3.81, 9.864, 5.972], [8.752, 8.222, 10.509], [7.078, 10.033, 11.14], [5.263, 8.705, 12.682], [9.973, 2.385, 14.085], [7.202, 4.192, 7.383], [10.064, 4.243, 5.994], [10.296, 9.335, 14.953], [3.492, 5.97, 11.177], [5.148, 2.332, 8.736], [7.341, 6.294, 5.784], [0.371, 0.977, 8.599], [9.298, 3.83, 13.868], [1.788, 0.059, 10.424], [2.702, 7.331, 5.46], [9.688, 4.899, 7.446], [8.979, 2.593, 8.42], [5.714, 4.137, 5.367], [0.298, 7.029, 9.594], [2.273, 4.924, 11.146], [8.297, 4.753, 9.79], [9.943, 1.676, 7.468], [3.088, 7.465, 11.539], [5.21, 1.019, 7.749], [9.637, 6.08, 11.685], [10.252, 1.328, 24.706], [8.242, 10.073, 18.823], [9.84, 6.758, 16.361], [1.503, 3.721, 22.69], [3.256, 5.138, 23.172], [1.503, 2.476, 24.278], [8.509, 7.72, 24.281], [0.303, 0.752, 15.107], [6.755, 5.139, 23.171], [8.436, 3.68, 20.515], [6.506, 9.483, 16.322], [8.5, 5.284, 16.844], [10.02, 7.348, 20.985], [1.656, 3.66, 20.502], [6.493, 2.642, 20.371], [8.514, 8.97, 22.699], [7.57, 7.011, 17.541], [1.505, 6.249, 22.891], [10.256, 10.384, 23.184], [1.506, 8.97, 22.698], [10.31, 0.479, 19.05], [8.198, 0.754, 15.181], [10.259, 9.017, 24.661], [3.254, 9.018, 24.654], [8.504, 2.473, 24.276], [3.252, 3.771, 24.646], [3.143, 4.943, 21.115], [6.637, 6.072, 19.109], [10.253, 3.769, 24.652], [5.004, 1.0, 22.887], [1.194, 1.921, 19.556], [2.313, 0.402, 14.85], [6.792, 5.068, 21.013], [0.516, 2.395, 10.848], [5.01, 8.96, 20.599], [3.119, 0.819, 19.31], [5.006, 6.253, 22.883], [10.307, 4.383, 20.918], [6.752, 3.77, 24.642], [10.262, 0.535, 17.011], [3.252, 10.387, 23.18], [8.677, 8.702, 20.549], [3.259, 6.576, 24.7], [8.863, 1.935, 19.664], [8.506, 0.996, 22.892], [6.878, 10.21, 21.092], [1.677, 9.989, 18.957], [10.168, 10.13, 20.984], [3.254, 1.33, 24.702], [6.75, 7.787, 20.168], [1.502, 0.998, 22.893], [5.002, 3.726, 22.688], [6.754, 10.387, 23.18], [3.662, 7.712, 20.032], [6.756, 6.576, 24.699], [3.523, 2.525, 20.318], [8.51, 3.721, 22.69], [8.507, 6.249, 22.888], [6.884, 0.932, 19.45], [4.898, 3.949, 20.582], [5.003, 2.476, 24.272], [5.007, 7.722, 24.278], [10.255, 6.574, 24.704], [10.256, 5.136, 23.176], [5.076, 10.454, 19.209], [1.506, 7.721, 24.282], [3.296, 10.148, 21.08], [6.757, 9.018, 24.652], [10.078, 8.622, 18.804], [5.005, 8.975, 22.696], [6.752, 1.33, 24.7], [3.451, 1.89, 15.641], [4.751, 0.35, 11.426], [1.72, 5.678, 15.986], [1.549, 2.7, 15.82], [8.184, 7.582, 14.416], [6.632, 0.682, 15.92], [8.275, 4.84, 18.874], [1.48, 8.239, 20.393], [1.496, 4.256, 16.884], [6.272, 6.892, 13.798], [5.262, 1.224, 14.866], [1.955, 4.499, 18.608], [8.375, 4.582, 14.921], [7.056, 5.863, 11.946], [10.522, 7.113, 14.234], [6.509, 4.672, 16.884], [8.887, 8.786, 16.855], [1.443, 3.408, 12.486], [2.098, 7.859, 14.218], [5.006, 6.38, 15.571], [4.969, 5.13, 19.034], [6.695, 1.6, 17.438], [10.237, 4.142, 17.076], [5.596, 2.838, 12.2], [3.437, 3.083, 13.58], [3.55, 1.285, 17.432], [2.588, 9.249, 12.82]]}, "run_times": ["melt and quench of 2 cells with the learned potential PET-MAD, 64 runs (170 atoms): 2,316 to 6,025 s each on 4 vCPUs (AMD EPYC, Intel Xeon).", "r²SCAN relaxation, 127 runs (170 atoms): 137 to 1,621 s each on 16 vCPUs (AMD EPYC, Intel Xeon).", "HSE06 single point, 4 runs (170 atoms): 528 to 2,302 s each on 16 vCPUs (AMD EPYC, Intel Xeon)."]}